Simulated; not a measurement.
{"formula": "CaY2Te2Se2", "space_group": "P2/m", "property": "band gap under pressure", "method": {"name": "r²SCAN+rVV10, from cells of slightly less and more volume with the shape and atoms relaxed, at 0 K", "program": "dft", "known_error": "In our tests of r²SCAN on nine mostly stiff crystals without moments, the gap's dE/d ln V was on average 1.0 eV from the measured one and its dE/dP 7 meV per GPa, though a soft crystal's error per GPa can be many times that."}, "notes": ["The slopes leave out spin–orbit coupling, which can change them.", "The remaining notes are on the crystal's structure and ground state.", "The gap in r²SCAN+rVV10 is typically 20 to 30% too narrow, by our tests.", "With spin–orbit coupling a gap in r²SCAN+rVV10 is usually too narrow, so it needn't be nearer the real one than the gap without."], "caution": "Some of these results are doubtful; see the notes after them.", "structure": {"cell": {"a": 7.185, "b": 4.284, "c": 7.276, "beta": 102.63}, "sites": [["Ca", "1a", 0, 0, 0], ["Y", "1f", 0, 0.5, 0.5], ["Y", "1g", 0.5, 0, 0.5], ["Te", "2n", 0.2821, 0.5, 0.2316], ["Se", "2m", 0.2153, 0, 0.7095]], "relaxed_in": "r²SCAN+rVV10", "starting_structure": "a calculated one, made by putting other elements into a structure from the Materials Project or the Crystallography Open Database and relaxing it with the learned potential PET-OMat"}, "values": {"gap_slope_with_pressure_meV_per_GPa": null, "gap_slope_with_log_volume_eV": null, "least_direct_gap_slope_with_log_volume_eV": null, "hydrostatic_bulk_modulus_GPa": 40.7}, "ground_state": {"method": "r²SCAN+rVV10", "program": "dft", "energy_above_hull_meV_per_atom": 23, "band_gap_eV": 1.33, "band_gap_with_spin_orbit_eV": 1.11, "magnetic_order": "none"}, "notes_on_the_results": {"notes": ["With 2% less and more volume (steps of 0.02 in ln V), and the shape and atoms relaxed, the pressure changes by +0.85 and −0.78 GPa, which is a bulk modulus of 40.7 GPa. Each 1% of volume changes a by 0.26%, b by 0.29% and c by 0.43%, and the angles too.", "The r²SCAN+rVV10 gap changes by −56 meV when squeezed and by +41 meV when stretched. Those make no single slope. The squeezed side alone gives a dE/d ln V of 2.81 eV and the stretched side 2.03, and neither counts as a result.", "The least direct gap changes by −44 meV when squeezed and by +36 meV when stretched. Those make no single slope. The squeezed side alone gives a dE/d ln V of 2.19 eV and the stretched side 1.79, and neither counts as a result."]}, "run_times": {"this_property": ["r²SCAN+rVV10 relaxation in a fixed cell, 4 runs (7 atoms, 180 k-points): from 25 s to 1.8 min (both of those: 4 steps) on 4 vCPUs, summing to 3.9 min.", "r²SCAN+rVV10 relaxation in a fixed cell (7 atoms, 180 k-points, 4 steps): 12 s on 16 vCPUs (AMD EPYC).", "r²SCAN+rVV10 relaxation in a fixed cell, 2 runs (7 atoms, 180 k-points): 8 s (1 step) and 12 s (3 steps) on 16 vCPUs (AMD EPYC).", "r²SCAN+rVV10 single point with band energies, 3 runs (7 atoms, 48 k-points, bands at 46 k-points): 12 to 17 s each on 4 vCPUs (AMD EPYC), summing to 41 s.", "Together these used 27 vCPU-minutes."]}}